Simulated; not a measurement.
{"formula": "Zr3Al3C5", "space_group": "P6_3/mmc", "property": "core-level shift in X-ray photoemission", "of": {"line": "Al 2p", "reference": "aluminium, in space group 225"}, "method": {"name": "r²SCAN without spin–orbit coupling, with a core electron lifted to the Fermi level on one atom in a supercell of 198 atoms, and the valence electrons relaxed (ΔSCF). Our own script subtracts the reference crystal's result", "program": "VASP 6.6.1", "known_error": "In our tests on 43 lines of metals it missed the measured shifts by 0.3 eV on average, and Pd's and Pt's in intermetallics were about 0.6 too high."}, "notes": ["The sites of Al are numbered as the structure lists them, and a value without a site is the mean over its atoms.", "A positive shift is a higher binding energy than the reference's. The initial-state part is from the level's depth in the ground state, and the screening part is positive where the hole is screened less well than in the reference. Satellites, vibrations and surfaces are left out.", "The level's depth is from the crystal's own cell, and the screening part from two runs of the supercell with the same settings, with the hole and without. There the hole's atom is a species of its own, and the others may have softer PAW files.", "The reference was calculated at its measured structure."], "values": {"binding_energy_from_the_fermi_level_eV": 72.94, "binding_energy_shift_eV": 0.24, "initial_state_part_eV": -0.68, "screening_part_eV": 0.93, "binding_energy_from_the_fermi_level_by_site_eV": {"Al1": 72.96, "Al2": 72.94}, "binding_energy_shift_by_site_eV": {"Al1": 0.26, "Al2": 0.23}, "initial_state_part_by_site_eV": {"Al1": -0.78, "Al2": -0.64}, "screening_part_by_site_eV": {"Al1": 1.04, "Al2": 0.87}, "counted_from": "the Fermi level", "reference_counted_from": "the Fermi level"}, "structure": {"cell": {"a": 3.348, "c": 27.638}, "sites": [["Zr", "2a", 0, 0, 0], ["Zr", "4f", "1/3", "2/3", 0.5955], ["Al", "2b", 0, 0, 0.25], ["Al", "4f", "1/3", "2/3", 0.1774], ["C", "2c", "1/3", "2/3", 0.25], ["C", "4e", 0, 0, 0.1525], ["C", "4f", "1/3", "2/3", 0.0502]], "relaxed_in": "r²SCAN", "starting_structure": "a calculated one from the Materials Project"}, "ground_state": {"method": "r²SCAN", "program": "our DFT code", "energy_above_hull_meV_per_atom": 0, "magnetic_order": "none"}, "run_times": {"this_property": ["VASP, r²SCAN ground state with its core levels, 2 runs: 12 s (1 atom, 23×23×23 k-mesh) and 3.0 min (22 atoms, 450 k-points) on 16 vCPUs.", "VASP, r²SCAN ΔSCF core-level binding energy from a ground state and a core-hole run, 3 runs: from 77 s (27 atoms, 4×4×4 k-mesh) to 55 min (198 atoms, 18 k-points) on 16 vCPUs (AMD EPYC), summing to 98 min.", "Together these used 27 vCPU-hours.", "Its runs, timed or not, include those on its reference."]}}